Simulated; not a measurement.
{"formula": "KAgHoCl5", "space_group": "C2/c", "property": "refractive index and optical absorption", "method": {"name": "r²SCAN+rVV10 by independent particles, moved to HSE06's gap, without excitons, local fields, phonons or spin–orbit coupling", "program": "our DFT code", "known_error": "We have no test with 4f electrons held in the core, and in our tests on 54 other crystals with direct gaps over 1.2 eV, it missed the refractive index measured below the gap by 3% on average."}, "notes": ["The 4f electrons of Ho are held in the core, so every transition from or to them is missing, and the real crystal can absorb light below these onsets.", "The onsets rest on HSE06's gap, which is too narrow in such halides, and leave out excitons, which lower a real edge and so take back part of that error. In our tests on five, that gap lay from 1.5 eV under the measured edge of absorption to 0.3 above it.", "The remaining notes are on the crystal's structure and ground state.", "Ho is calculated as trivalent, with its 4f electrons held in the core, so their moment and levels are left out. Its PAW file is pslibrary's, regenerated with an added f projector that was set by agreement with VASP.", "r²SCAN+rVV10 puts Cu's and Ag's filled d levels too high, so such a compound's gap is typically 1 to 2 eV too narrow, and can close."], "structure": {"cell": {"a": 8.257, "b": 11.985, "c": 9.529, "beta": 106.62}, "sites": [["K", "4e", 0, 0.3638, 0.25], ["Ag", "4e", 0, 0.667, 0.25], ["Ho", "4a", 0, 0, 0], ["Cl", "4e", 0, 0.0945, 0.25], ["Cl", "8f", 0.1278, 0.1883, 0.6125], ["Cl", "8f", 0.1893, 0.4338, 0.9727]], "relaxed_in": "r²SCAN+rVV10", "starting_structure": "a calculated one from the Alexandria database"}, "values": {"refractive_index_at_long_wavelengths": 1.73, "electronic_permittivity": 2.98, "refractive_index_at_589_nm": 1.75, "refractive_index_at_589_nm_by_polarisation": {"at 37° from a": 1.73, "at 53° from c": 1.76, "along b": 1.77}, "birefringence_at_long_wavelengths": 0.031, "birefringence_at_589_nm": 0.035, "abbe_number": 37, "onset_of_direct_absorption_at_1_per_μm_eV": 5.25, "onset_above_band_gap_eV": 0.22, "onset_of_direct_absorption_at_10_per_μm_eV": 5.56, "direct_absorption_at_589_nm_per_μm": 0, "efficiency_of_an_ideal_solar_cell_0.5_μm_thick_by_direct_absorption_percent": 0.0}, "ground_state": {"method": "r²SCAN+rVV10", "program": "our DFT code", "energy_above_hull_meV_per_atom": 56, "magnetic_order_without_4f_moments": "none"}, "notes_on_the_results": {"notes": ["Every transition is moved up by 1.04 eV, which makes the least direct gap 5.03 eV, as in HSE06. That is also its band gap.", "The transition across r²SCAN+rVV10's least direct gap, at Γ, is weak: its Kane energy 2|p|²/m is 0.43 eV, as a mean over polarisations. The first transition at that point whose mean Kane energy is 1 eV or more lies 0.44 eV higher.", "Some polarisation reaches 1 per μm at 5.07 eV, and at 5.43 eV all of them do, a spread of 0.36 eV. The first polarisation lies along a and the last at 3° from c, 75° apart.", "Up to 12 eV, the mean ε₂, smoothed by 0.1 eV, has peaks of 1.9 at 6.1 eV, 3.2 at 8.3 eV and 3.5 at 11.1 eV."]}, "run_times": {"this_property": ["Our DFT code, HSE06 single point with band energies (16 atoms, 12 k-points, bands at 4 k-points): 3.1 min on 16 vCPUs (Intel Xeon).", "Our DFT code, r²SCAN+rVV10 single point with independent-particle optics (16 atoms, 45 k-points, 165 bands, k·p interpolation between the k-points): 2.1 min on 4 vCPUs (Intel Xeon).", "Our DFT code, r²SCAN+rVV10 single point with independent-particle optics (16 atoms, 45 k-points, 1 k-point for the optics, 50 empty bands): 59 s on 4 vCPUs (Intel Xeon).", "Together these used 62 vCPU-minutes."]}}